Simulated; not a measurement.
{"formula": "Pb2MgBr6", "space_group": "C2/m", "property": "relaxed structure and formation energy", "method": {"name": "r²SCAN+rVV10", "program": "dft", "known_error": "On layered crystals in our tests, it missed measured formation enthalpies by 0.08 eV per atom and volumes by 1.9% on average. Its competing phases and elements may have used any of our builds. Put on one zero, their energies agreed within 0.13 meV per atom in nine of ten, but about one magnetic run in fifty ended in another state."}, "notes": ["A learned potential took the relaxation's first steps, and DFT finished it. No distortion of lower symmetry was looked for, except any that an order of spins or orbitals brings, so the crystal may be unstable against one.", "The values with spin–orbit coupling rest on a further run, with no atom moved. All the others leave it out. In our tests on four compounds of Pb, formation energies lay 0.12 eV per atom below measured enthalpies on average without the coupling, and 0.03 below with it.", "The hull is built from a list of measured and predicted phases of these elements, in the same method. Most of those were relaxed by a learned potential and then loosely by DFT, which in a few left the potential's cell as it was.", "Without spin–orbit coupling, which lowers free atoms of Tl, Pb, Bi and Po, the cohesive energy is too high.", "A label such as Br1 counts that element's sites, in the structure's order.", "The formation energy is relative to fcc Pb, hcp Mg and solid Br₂.", "Our list of phases has no other structure of this formula, so none was compared.", "Without spin–orbit coupling, the gap in r²SCAN+rVV10 of a halide of Tl or Pb is typically about 10% too narrow.", "With spin–orbit coupling a gap in r²SCAN+rVV10 is usually too narrow, so it needn't be nearer the real one than the gap without."], "caution": "Some of these results are doubtful; see the notes after them.", "structure": {"cell": {"a": 15.21, "b": 4.074, "c": 8.636, "beta": 88.85}, "sites": [["Pb", "4i", 0.3791, 0, 0.6077], ["Mg", "2a", 0, 0, 0], ["Br", "4i", -0.0352, 0, 0.3041], ["Br", "4i", 0.2506, 0, 0.3148], ["Br", "4i", 0.385, 0, 0.9538]], "relaxed_in": "r²SCAN+rVV10", "before_relaxation": {"source": "a calculated one from the Alexandria database", "space_group": "C2/m", "cell": {"a": 15.428, "b": 4.223, "c": 10.688, "beta": 106.4}, "sites": [["Pb", "4i", 0.3367, 0, 0.675], ["Mg", "2a", 0, 0, 0], ["Br", "4i", 0.0133, 0, 0.2541], ["Br", "4i", 0.3107, 0, 0.3716], ["Br", "4i", 0.3764, 0, 0.9668]]}}, "values": {"formation_energy_eV_per_atom": -1.246, "energy_above_hull_meV_per_atom": 27, "cohesive_energy_eV_per_atom": 3.13, "band_gap_eV": 3.34, "gap_is_direct": false, "least_direct_gap_eV": 3.48, "density_g_per_cm3": 5.7, "volume_Å3_per_atom": 29.73, "magnetic_order": "none", "formation_energy_with_spin_orbit_eV_per_atom": -1.183, "band_gap_with_spin_orbit_eV": 2.81, "least_direct_gap_with_spin_orbit_eV": 2.9, "dimensions_of_bonding": 2, "is_polar": false, "nearest_neighbours_Å": {"Mg–Br": 2.67, "Pb–Br": 2.9}, "neighbours": {"Pb": "8 Br at 2.90 to 3.55 Å", "Mg": "6 Br (2 at 2.67 and 4 at 2.72 Å) [MgBr₆ octahedron, angles 83 to 97°]", "Br1": "1 Mg at 2.67 Å and 4 Pb (2 at 3.23 and 2 at 3.55 Å)", "Br2": "3 Pb (2 at 2.90 and 1 at 3.23 Å)", "Br3": "2 Mg at 2.72 Å and 1 Pb at 2.99 Å"}, "lowest_mixture_of_other_formulas": [{"formula": "PbBr2", "space_group": "Pnma", "share_of_atoms": 0.667, "formation_energy_eV_per_atom": -1.055, "structure_is_from": "the Materials Project"}, {"formula": "MgBr2", "space_group": "P-3m1", "share_of_atoms": 0.333, "formation_energy_eV_per_atom": -1.71, "structure_is_from": "the Materials Project"}], "energy_above_that_mixture_meV_per_atom": 27}, "notes_on_the_results": {"notes": ["The crystal's relaxation moved far from the starting structure.", "Through its 8 Br, Pb shares faces with 3 Pb, edges with 4 Pb and 2 Mg, and corners with 2 Mg. Through its 6 Br, Mg shares edges with 4 Pb and 2 Mg, and corners with 4 Pb.", "The strongest bonds, judged by their lengths, form layers, and the shortest contact between those is Pb–Br at 3.55 Å.", "No moments survive from a start with parallel spins.", "The band gap is indirect, from the zone-boundary point k = (1, 0, 0) to the zone-boundary point k = (1, 0, 0.5). The least direct gap lies at a point near k = (0.92, 0, −0.41). Here k is in the reciprocal axes of the conventional cell."]}, "run_times": {"relaxation_and_ground_state": ["The learned potential PET-MAD, first guess at the structure, which DFT may not use (9 atoms): 11 s on 4 vCPUs (Intel Xeon).", "r²SCAN+rVV10 single point, 2 runs (9 atoms): 7 s (24 k-points) and 14 s (36 k-points, spin-polarised) on 4 vCPUs (Intel Xeon).", "r²SCAN+rVV10 relaxation, 3 runs (9 atoms): from 7 s (162 k-points, 2 steps) to 13 s (36 k-points, 14 steps) on 16 vCPUs (Intel Xeon), summing to 32 s.", "r²SCAN+rVV10 single point with band energies (9 atoms, 40 k-points, bands at 86 k-points): 7 s on 16 vCPUs (Intel Xeon).", "r²SCAN+rVV10 single point with band energies, 2 runs (9 atoms, 40 k-points): 7 s (bands at 23 k-points) and 7 s (bands at 22 k-points) on 4 vCPUs (Intel Xeon).", "r²SCAN+rVV10+SOC single point with band energies, 2 runs (9 atoms, 24 k-points): 6 s (with a search for the band edges over many further k-points) and 7 s (bands at 11 k-points) on 16 vCPUs.", "Together these used 17 vCPU-minutes."]}}